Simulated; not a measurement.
{"formula": "Pd3Ag", "space_group": "Pmm2", "property": "orbital make-up of the electronic states", "method": {"name": "r²SCAN, with Löwdin's projections of the states", "program": "our DFT code", "known_error": "In our tests on 61 crystals, our DFT code and VASP agreed within 0.05 eV on a centre and 1 point on a share nine times in ten, but another choice of orbitals often changes a share by 10 to 60% of itself, and typically moves a centre by 0.1 eV, or by 0.3 for an early metal's d and 0.7 for a metal's p."}, "notes": ["Our DFT code projects the states on free atoms' orbitals, made orthogonal by Löwdin's method, and our own script averages over energy, so counts and shares are approximate."], "caution": "Some of these results are doubtful; see the notes after them.", "values": {"filled_shells": null, "shares_at_the_fermi_level_percent": null}, "structure": {"cell": {"a": 2.755, "b": 4.634, "c": 4.857}, "sites": [["Pd", "1a", 0, 0, 0], ["Pd", "1b", 0, 0.5, 0.3246], ["Pd", "1c", 0.5, 0, 0.4934], ["Ag", "1d", 0.5, 0.5, 0.8233]], "relaxed_in": "r²SCAN", "starting_structure": "a calculated one from the Alexandria database"}, "ground_state": {"method": "r²SCAN", "program": "our DFT code", "energy_above_hull_meV_per_atom": 32, "magnetic_order": "ferromagnetic", "kind_of_order_is_decided_in_this_method": false}, "notes_on_the_results": {"notes": ["A run for this analysis departs from the ground state's: a moment differs by 0.18 μB. So one of the two isn't converged, or they are in different states. For that reason its figures, which follow, don't count as the crystal's values. Filled states per atom, of the shells that this analysis covers, with their centre, and in brackets their mean energies around the 10% and the 90% mark: Pd 4d, 9.3 electrons at −2.20 eV (−4.37 to −0.44); Ag 4d, 9.8 electrons at −4.13 eV (−5.27 to −1.80). Energies are from the Fermi level, and states are counted down to −12 eV. A shell may have gaps between its marks, and a little weight in a distant band can pull either one far out.", "A run for this analysis departs from the ground state's: a moment differs by 0.18 μB. So one of the two isn't converged, or they are in different states. For that reason its figures, which follow, don't count as the crystal's values. States at the Fermi level, per eV and per atom of each element: Pd 4d 1.491 and Ag 4d 0.108. So the states there are 91% Pd 4d, 2% Ag 4d and 7% in other orbitals. All the states, of both spins, per eV and atom: 1.233 at the Fermi level. Below it they average 1.680 over 0.3 eV and 1.796 over 1.5 eV, and above it 0.729 and 0.346. Within 1.5 eV of the Fermi level, and averaged over about 0.1 eV, that density is highest (2.41) at −0.70 eV. It is lowest (0.24) at +0.90 eV.", "The remaining notes are on the crystal's structure and ground state.", "Another structure of this formula, one built by analogy with a form of Pd₃Au, in space group Pm-3m, lies 22 meV per atom below the crystal.", "The magnetic order is undecided, since the lowest states are too close to rank with confidence. DFT often gives a metal weak moments that the real one lacks, so this one's may not be real."]}, "run_times": {"this_property": ["Our DFT code, r²SCAN single point with density of states, 3 runs (4 atoms, 4,704-point k-mesh for the density of states, spin-polarised): from 81 s (728 k-points) to 2.1 min (2,508 k-points) on 16 vCPUs (Intel Xeon), summing to 5.1 min."]}}